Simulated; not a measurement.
{"material": "amorphous Zr₆₇Lu₃₃ oxynitride with 50% N", "nominal_atomic_percent": {"Lu": 13.37, "N": 29.74, "O": 29.74, "Zr": 27.15}, "how_its_cells_were_made": "The learned potential PET-MAD-S 1.6 cooled 6 melts of about 98 atoms (starting temperature 4000 to 4400 K) at 88 to 850 K/ps, with its pressure corrected to DFT's, to 45% of their starting temperature, and then to 300 K in a few ps. VASP, in r²SCAN+rVV10 without spin, then relaxed each glass's atoms and volume at 0 K. Springs kept the hot anions from pairing. So fast a quench leaves more disorder than a real glass has, and the composition may really crystallise or unmix.", "cell": "Number 4 of 6. One cell's values scatter about the glass's.", "atoms_in_the_cell": {"Lu": 13, "N": 29, "O": 30, "Zr": 27}, "structure": {"method": "A learned potential's quench, last relaxed in r²SCAN+rVV10 by our DFT code.", "cubic_cell_side_angstrom": 11.195, "positions_angstrom": {"Lu": [[3.28, 4.68, 7.79], [4.71, 1.44, 0.47], [10.69, 2.77, 8.51], [1.73, 7.9, 2.8], [3.77, 4.85, 2.91], [0.16, 6.53, 7.93], [1.48, 1.3, 6.03], [7.1, 2.4, 3.43], [6.01, 4.71, 5.74], [0.83, 10.18, 8.25], [8.04, 2.19, 0.1], [6.17, 7.27, 9.97], [6.94, 10.37, 1.56]], "N": [[5.32, 3.56, 7.56], [3.41, 8.57, 4.26], [7.35, 6.05, 8.41], [5.51, 6.15, 3.24], [11.12, 8.93, 3.8], [4.55, 10.53, 1.33], [9.2, 1.73, 7.39], [5.29, 3.47, 4.06], [4.31, 8.6, 9.54], [10.37, 8.98, 0.56], [7.24, 8.94, 8.83], [9.69, 7.06, 6.34], [8.56, 10.01, 3.1], [4.3, 6.39, 6.2], [10.61, 5.21, 0.04], [2.63, 2.14, 0.7], [8.66, 6.49, 2.84], [7.23, 5.51, 11.16], [2.21, 8.16, 0.61], [8.55, 11.14, 11.04], [11.16, 1.93, 10.59], [2.54, 3.22, 3.74], [8.02, 3.94, 5.12], [1.11, 8.39, 6.98], [3.93, 0.47, 9.75], [5.64, 0.55, 4.21], [0.47, 3.57, 1.91], [8.57, 1.02, 4.55], [6.45, 0.29, 7.75]], "O": [[7.48, 8.41, 0.63], [0.03, 0.35, 2.02], [2.81, 5.15, 0.91], [1.39, 10.58, 10.33], [6.07, 9.2, 3.46], [2.14, 6.06, 4.01], [7.11, 6.64, 5.51], [4.63, 5.55, 9.5], [5.04, 7.12, 0.64], [1.57, 6.36, 9.7], [8.59, 3.3, 1.89], [5.94, 2.47, 10.2], [0.02, 10.85, 5.94], [3.74, 0.9, 6.67], [6.13, 8.97, 6.25], [0.21, 3.08, 6.42], [8.35, 3.48, 9.61], [10.57, 4.69, 4.25], [10.28, 4.81, 8.36], [2.79, 3.26, 6.23], [0.07, 1.77, 4.27], [1.59, 5.59, 6.64], [2.74, 0.58, 3.9], [2.11, 3.44, 9.29], [8.71, 9.76, 6.31], [1.13, 1.04, 8.08], [6.63, 1.38, 1.52], [0.06, 6.81, 1.99], [9.96, 7.39, 9.57], [10.08, 10.22, 8.98]], "Zr": [[10.03, 4.76, 2.01], [8.5, 11.18, 7.86], [4.95, 1.56, 8.17], [3.36, 6.65, 10.84], [6.3, 4.28, 9.25], [2.04, 1.48, 9.95], [10.7, 0.06, 0.09], [4.23, 10.4, 3.39], [3.38, 9.79, 10.92], [1.51, 1.93, 2.47], [10.67, 8.85, 5.78], [8.8, 9.13, 10.36], [1.21, 4.02, 0.1], [7.22, 10.51, 4.77], [5.35, 7.59, 4.62], [10.29, 11.18, 3.85], [0.27, 7.28, 0.0], [9.65, 8.34, 2.42], [7.83, 7.62, 7.15], [2.58, 7.28, 5.76], [1.28, 4.28, 5.0], [4.04, 2.13, 4.83], [9.52, 2.58, 5.54], [9.0, 5.4, 9.85], [5.49, 9.67, 8.07], [6.79, 6.55, 1.67], [8.91, 5.78, 4.8]]}}, "density": {"method": "The volume that VASP's r²SCAN+rVV10 gave after the learned potential's quench.", "known_error": "It was 4% from the measured density (root mean square) in 45 oxide glasses and dense films.", "g_per_cm3": 6.66}, "thermal_conductivity": {"method": "Calculated by the harmonic theory of Allen and Feldman, in r²SCAN+rVV10 without spin, by our plane-wave PAW DFT code. That relaxed the cell's atoms again at its volume, to 0.003 eV/Å, and found its force constants by perturbation theory, at 500 eV and Γ. They were interpolated to 4×4×4 wavevectors, with the long-ranged forces of the Born charges. A mode's diffusivity sums its couplings to the others by the heat flux, and we gave that sum's delta function a Gaussian's standard deviation of 1.1 meV, which is four spacings of the lower half of the modes. The modes have Bose–Einstein statistics, and the structure is frozen at every temperature. Anharmonicity, the long free paths of sound waves, any electrons' heat and a film's interfaces are left out.", "known_error": "It usually reads low, and it failed its check on films. For about 55 bulk oxide glasses at room temperature, it gave a median 0.8 of the measured value, and 0.65 to 1.1 for eight in ten. About a quarter of those were measured as diffusivities, which we multiplied by our own heat capacities. For 19 oxide and nitride films the median was 0.8 too, but that range was 0.5 to 1.6, and it predicted the changes between one laboratory's films no better than assuming none. In–Zn and In–Ga–Zn oxides read 0.45 to 0.75, and no oxide of Hf or Zr could be checked. Other temperatures are nearly unchecked, and the cold values can be much lower still, as Si₃N₄'s was at 100 K.", "at_300_k_w_per_m_k": 0.77, "along_x_y_and_z_at_300_k_w_per_m_k": [0.798, 0.751, 0.761], "by_temperature_w_per_m_k": {"100 K": 0.392, "150 K": 0.538, "200 K": 0.644, "250 K": 0.718, "300 K": 0.77, "400 K": 0.834, "500 K": 0.869, "600 K": 0.89}}, "dielectric_response": {"method": "Perturbation theory in r²SCAN+rVV10 by our DFT code, on a shifted 2×2×2 mesh, with the ions' part from the harmonic modes at Γ. One soft mode can dominate that part in a cell.", "known_error": "These weren't themselves checked against measurements. In 356 oxide cells both constants were a median 2% above those of a method in VASP, whose static constant erred by about 25% against measured oxides. That one was 1.6 to 1.8 times too high for five of nine films with much La or Zr, and only 0.4 to 0.6 of the four highest measured constants, those of Nb₂O₅, SrTa₂O₆, LaLuO₃ and a bismuth borate.", "electronic_dielectric_constant": 5.88, "static_dielectric_constant": 23.2, "mean_born_charges_e": {"Lu": 3.68, "N": -3.32, "O": -2.72, "Zr": 4.82}}, "notes_on_the_results": {"remarks": ["4 of the 6 melts showed Bragg peaks at first, and ended amorphous only when cooled again, faster."]}, "run_times": ["r²SCAN+rVV10 relaxation, perturbation theory with a field and Allen–Feldman sums in our DFT code (99 atoms): 694 s on 16 vCPUs (AMD EPYC)."]}